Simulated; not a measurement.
{"formula": "Ba2MoF8", "space_group": "C2/m", "property": "infrared spectrum", "method": {"name": "r²SCAN+U (U = 2.7 eV on Mo), from the harmonic vibrations at Γ and the Born charges, with those charges from Berry phases, and with the electronic permittivity in HSE06", "program": "dft", "known_error": "In our tests of r²SCAN on 200 measured infrared and Raman lines of 41 crystals, half of the frequencies were within 1.6% and nine in ten within 7%, soft ones worst, but no intensity was compared with a measurement; none of those tests was on a magnet."}, "notes": ["In our tests HSE06's electronic permittivity was 5% below the measured one in MnO, and 7 to 25% below PBEsol+U's in four oxides.", "By symmetry, the optical modes are 9Ag + 6Bg, seen in Raman spectra alone; and 6Au + 9Bu, seen in infrared spectra alone.", "Only a few kinds of bond are examined in naming a mode's motion, so it may also stretch others.", "The lines are at their harmonic, transverse frequencies, and a negative one is imaginary. Stability away from Γ wasn't calculated. Intensities are areas, averaged over directions and for a mole of the formula as it's written. A relative one has the largest as 100, and is null where symmetry forbids the line. Brackets give the direction of the field that is absorbed. Only the main shares of the kinetic energy are given.", "The remaining notes are on the crystal's structure and ground state.", "The gap in r²SCAN+U may be too narrow, but a U on Mo or W can also open a gap in a crystal that is really a metal.", "r²SCAN+U can choose the wrong magnetic order, or give one to a crystal that really has none."], "caution": "Some of these results are doubtful; see the notes after them.", "values": {"infrared_active_lines": 15, "strongest_line_cm-1": null, "as_calculated_for_the_unstable_structure": {"strongest_line_cm-1": 577, "its_intensity_km_per_mol": 724, "total_intensity_km_per_mol": 3209, "highest_polar_longitudinal_frequency_cm-1": 654, "lines": [{"frequency_cm-1": -1326, "symmetry": "Bg", "relative_intensity": null, "raman_active": true, "kinetic_energy": "F 99%", "motion": "stretches Mo–F antisymmetrically"}, {"frequency_cm-1": 68, "symmetry": "Bu (⊥ b)", "relative_intensity": 8, "raman_active": false, "kinetic_energy": "F 54%, Ba 31%, Mo 15%"}, {"frequency_cm-1": 72, "symmetry": "Bg", "relative_intensity": null, "raman_active": true, "kinetic_energy": "F 87%"}, {"frequency_cm-1": 80, "symmetry": "Ag", "relative_intensity": null, "raman_active": true, "kinetic_energy": "Ba 74%, F 26%"}, {"frequency_cm-1": 81, "symmetry": "Bg", "relative_intensity": null, "raman_active": true, "kinetic_energy": "F 98%", "motion": "turns MoF₆ groups"}, {"frequency_cm-1": 99, "symmetry": "Au (∥ b)", "relative_intensity": 0, "raman_active": false, "kinetic_energy": "F 64%, Mo 25%"}, {"frequency_cm-1": 100, "symmetry": "Ag", "relative_intensity": null, "raman_active": true, "kinetic_energy": "F 76%, Ba 24%", "motion": "turns MoF₆ groups"}, {"frequency_cm-1": 123, "symmetry": "Au (∥ b)", "relative_intensity": 26, "raman_active": false, "kinetic_energy": "F 64%, Ba 33%"}, {"frequency_cm-1": 124, "symmetry": "Bg", "relative_intensity": null, "raman_active": true, "kinetic_energy": "Ba 83%, F 17%"}, {"frequency_cm-1": 125, "symmetry": "Bu (⊥ b)", "relative_intensity": 18, "raman_active": false, "kinetic_energy": "F 40%, Ba 38%, Mo 22%", "motion": "shifts MoF₆ groups"}, {"frequency_cm-1": 138, "symmetry": "Ag", "relative_intensity": null, "raman_active": true, "kinetic_energy": "Ba 94%"}, {"frequency_cm-1": 146, "symmetry": "Bu (⊥ b)", "relative_intensity": 2, "raman_active": false, "kinetic_energy": "F 72%, Mo 23%", "motion": "bends MoF₆ groups"}, {"frequency_cm-1": 162, "symmetry": "Bg", "relative_intensity": null, "raman_active": true, "kinetic_energy": "F 99%", "motion": "turns MoF₆ groups"}, {"frequency_cm-1": 173, "symmetry": "Au (∥ b)", "relative_intensity": 0, "raman_active": false, "kinetic_energy": "F 100%", "motion": "bends MoF₆ groups"}, {"frequency_cm-1": 210, "symmetry": "Bg", "relative_intensity": null, "raman_active": true, "kinetic_energy": "F 100%", "motion": "bends MoF₆ groups"}, {"frequency_cm-1": 214, "symmetry": "Au (∥ b)", "relative_intensity": 5, "raman_active": false, "kinetic_energy": "F 94%", "motion": "bends MoF₆ groups"}, {"frequency_cm-1": 226, "symmetry": "Ag", "relative_intensity": null, "raman_active": true, "kinetic_energy": "F 100%", "motion": "bends MoF₆ groups"}, {"frequency_cm-1": 231, "symmetry": "Bu (⊥ b)", "relative_intensity": 32, "raman_active": false, "kinetic_energy": "F 74%, Mo 24%", "motion": "bends MoF₆ groups"}, {"frequency_cm-1": 236, "symmetry": "Bu (⊥ b)", "relative_intensity": 44, "raman_active": false, "kinetic_energy": "F 86%"}, {"frequency_cm-1": 236, "symmetry": "Ag", "relative_intensity": null, "raman_active": true, "kinetic_energy": "F 100%", "motion": "bends MoF₆ groups"}, {"frequency_cm-1": 246, "symmetry": "Au (∥ b)", "relative_intensity": 1, "raman_active": false, "kinetic_energy": "F 82%, Mo 18%", "motion": "bends MoF₆ groups"}, {"frequency_cm-1": 248, "symmetry": "Bu (⊥ b)", "relative_intensity": 29, "raman_active": false, "kinetic_energy": "F 88%"}, {"frequency_cm-1": 250, "symmetry": "Ag", "relative_intensity": null, "raman_active": true, "kinetic_energy": "F 98%"}, {"frequency_cm-1": 271, "symmetry": "Ag", "relative_intensity": null, "raman_active": true, "kinetic_energy": "F 95%"}, {"frequency_cm-1": 306, "symmetry": "Bu (⊥ b)", "relative_intensity": 5, "raman_active": false, "kinetic_energy": "F 87%", "motion": "bends MoF₆ groups"}, {"frequency_cm-1": 473, "symmetry": "Au (∥ b)", "relative_intensity": 86, "raman_active": false, "kinetic_energy": "F 67%, Mo 33%", "motion": "stretches Mo–F antisymmetrically"}, {"frequency_cm-1": 483, "symmetry": "Bu (⊥ b)", "relative_intensity": 89, "raman_active": false, "kinetic_energy": "F 69%, Mo 31%", "motion": "stretches Mo–F antisymmetrically"}, {"frequency_cm-1": 499, "symmetry": "Ag", "relative_intensity": null, "raman_active": true, "kinetic_energy": "F 100%", "motion": "stretches Mo–F antisymmetrically"}, {"frequency_cm-1": 577, "symmetry": "Bu (⊥ b)", "relative_intensity": 100, "raman_active": false, "kinetic_energy": "F 72%, Mo 28%", "motion": "stretches Mo–F antisymmetrically"}, {"frequency_cm-1": 612, "symmetry": "Ag", "relative_intensity": null, "raman_active": true, "kinetic_energy": "F 100%", "motion": "stretches Mo–F symmetrically"}]}}, "structure": {"cell": {"a": 10.755, "b": 7.99, "c": 4.962, "beta": 109.28}, "sites": [["Ba", "4i", 0.3367, 0, 0.6404], ["Mo", "2a", 0, 0, 0], ["F", "4i", 0.1107, 0, 0.7652], ["F", "4i", 0.4107, 0, 0.1924], ["F", "8j", 0.1224, 0.168, 0.2492]], "relaxed_in": "r²SCAN+U (U = 2.7 eV on Mo)", "starting_structure": "a calculated one from the Alexandria database"}, "ground_state": {"method": "r²SCAN+U", "program": "dft", "energy_above_hull_meV_per_atom": 34, "magnetic_order": "ferromagnetic", "kind_of_order_is_decided_in_this_method": false}, "notes_on_the_results": {"notes": ["The second strongest line, at 483 cm⁻¹, is 89% as strong as the strongest, so a small error could make them change places. No line or strength counts as a value, since the structure is unstable.", "The Born charges, as means over directions and each element's atoms, are 2.68 for Ba, 4.27 for Mo and −1.20 for F. A line's dipole needn't follow from the mean Born charges, since their principal values run from −2.33 to −0.45 for F.", "An imaginary frequency means that in r²SCAN+U the crystal would distort along that vibration. Moving the atoms along the vibration at 1326i cm⁻¹ would lower the space group to P-1.", "The remaining notes are on the crystal's structure and ground state.", "The magnetic order is undecided, since the lowest states are too close to rank with confidence.", "The gap depends on the order: in r²SCAN+U and on the same k-points, another state, with opposed spins and no net moment, has a gap that is 0.09 eV wider."]}, "run_times": {"this_property": ["r²SCAN+U finite-difference Γ-point phonons with their ground state (11 atoms, 80 k-points, spin-polarised): 14 min on 16 vCPUs (Intel Xeon).", "r²SCAN+U single point with Berry-phase polarisation, 21 runs (11 atoms, 150 k-points, spin-polarised): 11 to 66 s each on 16 vCPUs, summing to 8.6 min.", "HSE06 single point (11 atoms, 30 k-points, spin-polarised): 84 s on 16 vCPUs (AMD EPYC).", "HSE06 DFPT permittivity and Born charges with their ground state (11 atoms, 30 k-points, further k-points of its own for the field's response, spin-polarised): 2.5 min on 32 vCPUs (AMD EPYC).", "Together these used 7.9 vCPU-hours."]}}